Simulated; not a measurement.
{"material": "amorphous Si₈₃B₁₇ oxynitride with 60% N", "nominal_atomic_percent": {"B": 6.87, "N": 35.74, "O": 23.83, "Si": 33.56}, "how_its_cells_were_made": "The learned potential PET-MAD-S 1.6 cooled 6 melts of about 102 atoms (starting temperature 3900 to 4300 K) at 110 to 120 K/ps, with its pressure corrected to DFT's, to 45% of their starting temperature, and then to 300 K in a few ps. VASP, in r²SCAN+rVV10 without spin, then relaxed each glass's atoms and volume at 0 K. Springs kept the hot anions from pairing. So fast a quench leaves more disorder than a real glass has, and the composition may really crystallise or unmix.", "cell": "Number 1 of 6. One cell's values scatter about the glass's.", "atoms_in_the_cell": {"B": 7, "N": 35, "O": 24, "Si": 33}, "structure": {"method": "A learned potential's quench, last relaxed in r²SCAN+rVV10 by our DFT code.", "cubic_cell_side_angstrom": 10.487, "positions_angstrom": {"B": [[1.46, 4.29, 5.2], [4.65, 3.25, 6.02], [10.44, 9.11, 10.35], [6.37, 8.98, 6.69], [6.49, 9.27, 9.52], [1.36, 0.61, 7.08], [1.66, 9.2, 5.67]], "N": [[2.58, 8.76, 9.64], [3.93, 5.18, 3.38], [2.28, 3.36, 4.37], [2.74, 9.15, 4.73], [5.86, 10.25, 10.35], [4.15, 1.89, 5.7], [6.91, 8.32, 5.46], [9.56, 9.33, 9.21], [3.99, 4.09, 9.54], [2.79, 0.86, 3.2], [4.58, 7.04, 5.03], [3.4, 0.96, 0.25], [6.05, 3.36, 5.93], [2.58, 9.07, 1.62], [10.03, 4.98, 0.07], [0.32, 3.69, 5.79], [1.42, 1.06, 5.68], [5.4, 5.16, 0.86], [5.06, 9.61, 6.34], [0.34, 7.8, 0.43], [7.91, 1.02, 1.48], [6.87, 8.92, 8.05], [8.58, 4.26, 7.71], [9.37, 2.91, 1.63], [8.11, 4.38, 5.25], [8.77, 6.61, 9.16], [6.71, 6.28, 3.45], [0.78, 1.13, 8.15], [1.83, 5.73, 5.31], [0.6, 10.4, 0.17], [7.63, 1.88, 4.06], [3.96, 4.53, 6.46], [8.88, 7.83, 3.62], [8.71, 10.06, 4.61], [0.48, 8.39, 5.54]], "O": [[2.81, 6.37, 0.66], [6.81, 0.84, 6.42], [9.27, 1.6, 6.25], [4.77, 1.1, 8.19], [10.21, 1.79, 3.76], [4.26, 6.4, 8.88], [5.27, 0.93, 2.18], [0.58, 9.62, 3.25], [6.71, 9.38, 2.69], [6.04, 4.43, 8.34], [1.9, 9.68, 7.05], [6.51, 6.0, 6.5], [3.61, 3.03, 1.95], [1.36, 4.38, 2.06], [7.29, 8.45, 10.26], [1.14, 7.16, 7.8], [5.78, 2.31, 10.32], [8.36, 6.74, 1.27], [9.05, 1.66, 9.56], [7.63, 3.81, 10.21], [9.82, 6.13, 6.24], [6.26, 3.79, 3.08], [9.56, 5.26, 2.87], [3.35, 7.79, 7.01]], "Si": [[5.17, 0.79, 6.62], [6.28, 6.79, 5.09], [2.26, 8.31, 8.07], [5.76, 3.91, 10.05], [0.05, 2.05, 5.35], [9.43, 4.57, 6.23], [7.0, 3.37, 4.48], [5.54, 5.19, 2.62], [9.59, 6.64, 0.21], [7.58, 8.92, 4.0], [8.24, 8.22, 8.92], [2.72, 1.72, 4.74], [10.26, 4.35, 1.68], [8.83, 1.79, 2.82], [9.99, 8.94, 4.26], [2.74, 4.03, 2.86], [3.57, 5.65, 5.06], [4.87, 1.04, 9.8], [8.07, 0.93, 5.4], [2.2, 9.72, 3.16], [8.77, 4.87, 9.29], [4.4, 4.93, 8.08], [2.07, 7.8, 0.57], [10.22, 0.53, 9.26], [8.39, 6.43, 2.86], [8.38, 2.29, 0.39], [4.01, 5.6, 10.36], [3.77, 1.43, 1.9], [2.3, 10.16, 0.2], [0.76, 6.82, 6.21], [7.07, 4.48, 6.8], [4.01, 8.48, 5.68], [6.48, 0.05, 1.54]]}}, "density": {"method": "The volume that VASP's r²SCAN+rVV10 gave after the learned potential's quench.", "known_error": "It was 4% from the measured density (root mean square) in 45 oxide glasses and dense films.", "g_per_cm3": 2.7}, "thermal_conductivity": {"method": "Calculated by the harmonic theory of Allen and Feldman, in r²SCAN+rVV10 without spin, by our plane-wave PAW DFT code. That relaxed the cell's atoms again at its volume, to 0.003 eV/Å, and found its force constants by perturbation theory, at 500 eV and Γ. They were interpolated to 4×4×4 wavevectors, with the long-ranged forces of the Born charges. A mode's diffusivity sums its couplings to the others by the heat flux, and we gave that sum's delta function a Gaussian's standard deviation of 1.9 meV, which is four spacings of the lower half of the modes. The modes have Bose–Einstein statistics, and the structure is frozen at every temperature. Anharmonicity, the long free paths of sound waves, any electrons' heat and a film's interfaces are left out.", "known_error": "It usually reads low, and it failed its check on films. For about 55 bulk oxide glasses at room temperature, it gave a median 0.8 of the measured value, and 0.65 to 1.1 for eight in ten. About a quarter of those were measured as diffusivities, which we multiplied by our own heat capacities. For 19 oxide and nitride films the median was 0.8 too, but that range was 0.5 to 1.6, and it predicted the changes between one laboratory's films no better than assuming none. In–Zn and In–Ga–Zn oxides read 0.45 to 0.75, and no oxide of Hf or Zr could be checked. Other temperatures are nearly unchecked, and the cold values can be much lower still, as Si₃N₄'s was at 100 K.", "cautions": ["Some of these results are doubtful; see the notes after them."], "at_300_k_w_per_m_k": 1.16, "along_x_y_and_z_at_300_k_w_per_m_k": [1.15, 1.16, 1.17], "by_temperature_w_per_m_k": {"100 K": 0.447, "150 K": 0.699, "200 K": 0.895, "250 K": 1.04, "300 K": 1.16, "400 K": 1.32, "500 K": 1.42, "600 K": 1.48}, "notes_on_the_results": {"cautions": ["In this cell, halving or doubling the Gaussian changes the value at 100 K by 10%."]}}, "dielectric_response": {"method": "Perturbation theory in r²SCAN+rVV10 by our DFT code, on a shifted 2×2×2 mesh, with the ions' part from the harmonic modes at Γ. One soft mode can dominate that part in a cell.", "known_error": "These weren't themselves checked against measurements. In 356 oxide cells both constants were a median 2% above those of a method in VASP, whose static constant erred by about 25% against measured oxides. That one was 1.6 to 1.8 times too high for five of nine films with much La or Zr, and only 0.4 to 0.6 of the four highest measured constants, those of Nb₂O₅, SrTa₂O₆, LaLuO₃ and a bismuth borate.", "electronic_dielectric_constant": 3.24, "static_dielectric_constant": 6.27, "mean_born_charges_e": {"B": 2.0, "N": -2.2, "O": -1.89, "Si": 3.28}}, "run_times": ["r²SCAN+rVV10 relaxation, perturbation theory with a field and Allen–Feldman sums in our DFT code (99 atoms): 372 s on 16 vCPUs (AMD EPYC)."]}